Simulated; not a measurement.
{"formula": "CaSiO3", "space_group": "C2/c", "property": "electronic permittivity and Born charges", "method": {"name": "HSE06 perturbation theory, with the ions held, on the structure from r²SCAN", "program": "dft", "known_error": "In our tests of HSE06 on 19 crystals without moments, the electronic permittivity was typically 2% from the measured one, and at worst 35% too low."}, "notes": ["The indices and the reflectance, at normal incidence, hold well below the gap and above the vibrations, and the polarisability is by Clausius and Mossotti's relation. A single permittivity is a mean over directions, and the single index and the reflectance follow from the mean electronic permittivity. The principal indices are listed lowest first, and the birefringence is their spread.", "Tensors have x along a and y in the plane of a and b, and a Born tensor is that of the atom at its site's listed position, with a row for each direction of the field. An element's sites are numbered in the structure's order.", "The structure's stability wasn't tested in HSE06.", "The remaining notes are on the crystal's structure and ground state.", "A real form can lie above another if it is made at high pressure or temperature. DFT can also misrank two forms, as r²SCAN puts rutile above anatase, and hcp Co above bcc.", "The gap in r²SCAN is typically 20 to 30% too narrow, by our tests."], "caution": "The crystal's structure or ground state is in some doubt; see the notes after the results.", "values": {"electronic_permittivity": 2.63, "refractive_index": 1.62, "principal_refractive_indices": [1.607, 1.608, 1.646], "birefringence": 0.039, "reflectance_below_the_gap": 0.056, "electronic_polarisability_Å3_per_formula_unit": 5.54, "electronic_permittivity_tensor": [[2.59, 0, 0.01], [0, 2.58, 0], [0.01, 0, 2.71]], "born_charges_e": [{"site": "Ca1", "mean": 2.4, "tensor": [[2.54, -0.21, 0.1], [-0.21, 2.26, -0.04], [0, 0.02, 2.42]]}, {"site": "Ca2", "mean": 2.4, "tensor": [[2.31, -0.1, -0.01], [-0.1, 2.44, -0.02], [0.04, 0.01, 2.44]]}, {"site": "Si1", "mean": 2.95, "tensor": [[2.71, 0, 0.01], [0, 2.99, 0], [0, 0, 3.14]]}, {"site": "Si2", "mean": 2.96, "tensor": [[2.92, -0.12, -0.01], [-0.11, 2.79, -0.01], [-0.02, 0, 3.18]]}, {"site": "O1", "mean": -1.79, "tensor": [[-2.59, 0, 0.03], [0, -1.29, 0], [0.04, 0, -1.5]]}, {"site": "O2", "mean": -1.78, "tensor": [[-1.43, 0.02, -0.03], [0, -1.89, 0.47], [-0.02, 0.37, -2.01]]}, {"site": "O3", "mean": -1.79, "tensor": [[-1.61, -0.56, 0.01], [-0.56, -2.27, 0.01], [0.01, 0.02, -1.5]]}, {"site": "O4", "mean": -1.79, "tensor": [[-1.75, 0.19, 0.4], [0.19, -1.54, -0.23], [0.31, -0.18, -2.1]]}, {"site": "O5", "mean": -1.78, "tensor": [[-1.78, 0.22, -0.43], [0.19, -1.52, 0.25], [-0.34, 0.2, -2.03]]}]}, "measured": ["Measured: refractive index 1.611 (pseudowollastonite, at 589 nm).", "Measured: refractive index 1.615 (α, pseudowollastonite).", "Measured on CaSiO3 (wollastonite, P-1): size of the birefringence 0.014 (at 589 nm, gamma minus alpha).", "Measured on CaSiO3 (wollastonite, P-1): size of the birefringence 0.014 (single crystal, at 589 nm)."], "structure": {"cell": {"a": 11.806, "b": 6.846, "c": 10.513, "beta": 111.26}, "sites": [["Ca", "4c", 0.25, 0.25, 0], ["Ca", "8f", 0.0869, 0.2407, 0.499], ["Si", "4e", 0, 0.8407, 0.25], ["Si", "8f", 0.1281, 0.4528, 0.2447], ["O", "4e", 0, 0.3581, 0.25], ["O", "8f", 0.0499, 0.0558, 0.8948], ["O", "8f", 0.1116, 0.3061, 0.7477], ["O", "8f", 0.1277, 0.4043, 0.096], ["O", "8f", 0.2293, 0.3989, 0.3876]], "relaxed_in": "r²SCAN", "starting_structure": "a measured one from the Crystallography Open Database"}, "ground_state": {"method": "r²SCAN", "program": "dft", "energy_above_hull_meV_per_atom": 17, "magnetic_order": "none"}, "notes_on_the_results": {"notes": ["The remaining notes are on the crystal's structure and ground state.", "The crystal lies 17 meV per atom above another structure of this formula, a measured one (COD 9005777) in space group P-1."]}, "run_times": {"this_property": ["HSE06 single point (30 atoms, 9 k-points): 17 s on 16 vCPUs (AMD EPYC).", "HSE06 DFPT permittivity and Born charges with their ground state (30 atoms, 9 k-points): 6.4 min on 16 vCPUs (AMD EPYC).", "Together these used 1.8 vCPU-hours."]}}